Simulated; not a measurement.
{"material": "Si₀.₃₄₃₇₅Ge₀.₆₅₆₂₅/Si₀.₄₃₇₅Ge₀.₅Sn₀.₀₆₂₅ on Ge(001)", "family": "junctions of silicon, germanium and tin", "design": {"substrate": "Ge", "face": "001", "first": "Si0.34375Ge0.65625", "second": "Si0.4375Ge0.5Sn0.0625"}, "junction": "Si₀.₃₄₃₇₅Ge₀.₆₅₆₂₅/Si₀.₄₃₇₅Ge₀.₅Sn₀.₀₆₂₅ on Ge(001)", "substrate": "Ge", "face": "001", "method": "VASP. Each layer is strained to the substrate's lattice and relaxed in r²SCAN+rVV10. Its band edges are HSE06's, plus the shift that spin–orbit coupling gives the valence edge in r²SCAN. A superlattice of the two, relaxed in r²SCAN, lines them up. An alloy's conduction edge is the centre of its lowest unfolded valley. Its valence edge comes from the centre of its cell's three top levels, split again by the standard three-band formula, with its parents' calculated splitting under this strain and the cell's own strength of spin–orbit coupling.", "check_against_measurements": {"summary": "Against 19 measured junctions on (001), the barrier for holes missed by 0.10 eV on average, which passed narrowly. Most were measured by only one laboratory each, 17 have pure silicon as one side, and only three differ in tin, by up to 10%. The four barriers for electrons all join silicon to alloys with at most 35% germanium, so those in germanium-rich or tin alloys are unchecked, as are junctions of germanium with its tin alloys, the (110) face and the gaps.", "properties": {"barrier for holes": {"bar": "met", "least_change_taken_as_resolved": "0.2 eV"}, "barrier for electrons": {"bar": "missed, with only four measured junctions against the six needed, though those were 0.05 eV off on average", "least_change_taken_as_resolved": "0.2 eV"}}}, "limits": "The atoms are at rest and the interfaces abrupt. Each layer is taken as coherent and uniform, whether or not it could be grown so. This method's gaps are mostly too small, by up to about 0.3 eV in cubic III–V compounds, 0.5 in cubic II–VI ones and 0.9 in ZnO, so it can close a narrow gap that is really open. Against the centre of the top levels in cells of 256 atoms, in r²SCAN without spin–orbit coupling, an alloy's valence edge was mostly within 0.04 eV, but up to 0.12 too low in alloys of very unlike anions, whose highest, partly localised level lay up to 0.18 above it. The small cell also mixes the valleys, so the conduction edge can lie 0.3 eV above the cell's lowest level, and is then uncertain by about 0.1.", "definition": "A barrier is the step in energy that a carrier meets in passing from the first layer into the second, as the mean of the superlattice's two interfaces. For electrons it is the second layer's conduction edge less the first's, and for holes the first layer's valence edge less the second's.", "barriers_eV": {"HSE06": {"electrons": 0.006, "holes": 0.044}, "HSE06 with spin–orbit coupling": {"electrons": 0.006, "holes": 0.028}}, "alignment_as_calculated": "of type I, with both carriers in the first layer, though its smaller barrier is near enough to zero for the method's error to change the type", "first_layer": {"material": "Si0.34375Ge0.65625", "cell": "one special quasirandom structure of 32 atoms", "unstrained_a_by_Vegards_law_A": 5.575, "mean_strain_in_plane_percent": 1.35, "strain_along_growth_axis_percent": -1.18, "mean_tensile_stress_in_plane_GPa": 2.2, "mean_bond_lengths_A": {"Ge–Ge": 2.452, "Si–Ge": 2.415, "Si–Si": 2.376}, "band_gap_eV": {"HSE06": 0.772, "HSE06 with spin–orbit coupling": 0.737}, "HSE06_valleys_above_conduction_edge_eV": {"Δ": [0.27, 0.26, 0.0], "X": [0.38, 0.38, 0.14], "L": [0.29, 0.27, 0.27, 0.29], "Γ": [0.93]}, "splitting_of_top_two_valence_bands_from_its_parents_under_this_strain_eV": 0.14, "small_cells_own_highest_level_above_the_valence_edge_eV": -0.0, "structure_before_relaxing": {"cell_A": [[7.99, 0.0, 0.0], [0.0, 7.99, 0.0], [0.0, 0.0, 11.011]], "symbols": ["Ge", "Ge", "Ge", "Si", "Si", "Ge", "Ge", "Ge", "Ge", "Ge", "Si", "Ge", "Si", "Si", "Si", "Ge", "Ge", "Ge", "Ge", "Ge", "Si", "Si", "Ge", "Ge", "Ge", "Si", "Si", "Ge", "Ge", "Ge", "Si", "Ge"], "positions_A": [[0.0, 0.0, 0.688], [1.998, 0.0, 2.065], [1.998, 1.998, 3.441], [0.0, 1.998, 4.817], [0.0, 0.0, 6.194], [1.998, 0.0, 7.57], [1.998, 1.998, 8.946], [0.0, 1.998, 10.323], [0.0, 3.995, 0.688], [1.998, 3.995, 2.065], [1.998, 5.993, 3.441], [0.0, 5.993, 4.817], [0.0, 3.995, 6.194], [1.998, 3.995, 7.57], [1.998, 5.993, 8.946], [0.0, 5.993, 10.323], [3.995, 0.0, 0.688], [5.993, 0.0, 2.065], [5.993, 1.998, 3.441], [3.995, 1.998, 4.817], [3.995, 0.0, 6.194], [5.993, 0.0, 7.57], [5.993, 1.998, 8.946], [3.995, 1.998, 10.323], [3.995, 3.995, 0.688], [5.993, 3.995, 2.065], [5.993, 5.993, 3.441], [3.995, 5.993, 4.817], [3.995, 3.995, 6.194], [5.993, 3.995, 7.57], [5.993, 5.993, 8.946], [3.995, 5.993, 10.323]]}, "structure_after_relaxing": {"cell_A": [[7.99, 0.0, 0.0], [0.0, 7.99, 0.0], [0.0, 0.0, 11.018]], "symbols": ["Ge", "Ge", "Ge", "Si", "Si", "Ge", "Ge", "Ge", "Ge", "Ge", "Si", "Ge", "Si", "Si", "Si", "Ge", "Ge", "Ge", "Ge", "Ge", "Si", "Si", "Ge", "Ge", "Ge", "Si", "Si", "Ge", "Ge", "Ge", "Si", "Ge"], "positions_A": [[0.004, -0.017, 0.681], [1.989, -0.03, 2.094], [1.968, 1.989, 3.489], [-0.003, 2.0, 4.881], [-0.028, 0.01, 6.192], [1.994, -0.026, 7.542], [1.993, 2.025, 8.922], [-0.005, 1.999, 10.332], [-0.031, 4.015, 0.706], [1.994, 4.023, 2.1], [1.993, 5.999, 3.468], [-0.003, 5.989, 4.826], [0.025, 3.984, 6.198], [1.967, 4.021, 7.563], [1.989, 5.968, 8.911], [-0.005, 5.992, 10.27], [3.991, -0.014, 0.687], [6.001, -0.028, 2.093], [6.024, 2.025, 3.468], [4.0, 1.974, 4.861], [4.024, -0.016, 6.212], [5.997, -0.027, 7.54], [5.996, 1.967, 8.914], [3.999, 2.003, 10.327], [4.026, 4.01, 0.712], [5.997, 4.023, 2.1], [5.998, 5.968, 3.447], [4.0, 6.016, 4.803], [3.968, 4.011, 6.219], [6.023, 4.021, 7.562], [6.0, 6.02, 8.905], [3.999, 5.988, 10.265]]}}, "second_layer": {"material": "Si0.4375Ge0.5Sn0.0625", "cell": "one special quasirandom structure of 32 atoms", "unstrained_a_by_Vegards_law_A": 5.61, "mean_strain_in_plane_percent": 0.71, "strain_along_growth_axis_percent": -0.73, "mean_tensile_stress_in_plane_GPa": 1.2, "mean_bond_lengths_A": {"Ge–Ge": 2.46, "Ge–Sn": 2.572, "Si–Ge": 2.41, "Si–Si": 2.386, "Si–Sn": 2.542}, "band_gap_eV": {"HSE06": 0.822, "HSE06 with spin–orbit coupling": 0.772}, "HSE06_valleys_above_conduction_edge_eV": {"Δ": [0.18, 0.18, 0.0], "X": [0.28, 0.25, 0.09], "L": [0.34, 0.32, 0.31, 0.34], "Γ": [1.01]}, "splitting_of_top_two_valence_bands_from_its_parents_under_this_strain_eV": 0.069, "small_cells_own_highest_level_above_the_valence_edge_eV": -0.008, "structure_before_relaxing": {"cell_A": [[7.99, 0.0, 0.0], [0.0, 7.99, 0.0], [0.0, 0.0, 11.145]], "symbols": ["Ge", "Ge", "Ge", "Sn", "Si", "Ge", "Si", "Si", "Si", "Si", "Ge", "Ge", "Ge", "Sn", "Si", "Ge", "Si", "Ge", "Ge", "Si", "Ge", "Ge", "Si", "Si", "Ge", "Si", "Ge", "Ge", "Si", "Si", "Si", "Ge"], "positions_A": [[0.0, 0.0, 0.697], [1.998, 0.0, 2.09], [1.998, 1.998, 3.483], [0.0, 1.998, 4.876], [0.0, 0.0, 6.269], [1.998, 0.0, 7.662], [1.998, 1.998, 9.056], [0.0, 1.998, 10.449], [0.0, 3.995, 0.697], [1.998, 3.995, 2.09], [1.998, 5.993, 3.483], [0.0, 5.993, 4.876], [0.0, 3.995, 6.269], [1.998, 3.995, 7.662], [1.998, 5.993, 9.056], [0.0, 5.993, 10.449], [3.995, 0.0, 0.697], [5.993, 0.0, 2.09], [5.993, 1.998, 3.483], [3.995, 1.998, 4.876], [3.995, 0.0, 6.269], [5.993, 0.0, 7.662], [5.993, 1.998, 9.056], [3.995, 1.998, 10.449], [3.995, 3.995, 0.697], [5.993, 3.995, 2.09], [5.993, 5.993, 3.483], [3.995, 5.993, 4.876], [3.995, 3.995, 6.269], [5.993, 3.995, 7.662], [5.993, 5.993, 9.056], [3.995, 5.993, 10.449]]}, "structure_after_relaxing": {"cell_A": [[7.99, 0.0, 0.0], [0.0, 7.99, 0.0], [0.0, 0.0, 11.139]], "symbols": ["Ge", "Ge", "Ge", "Sn", "Si", "Ge", "Si", "Si", "Si", "Si", "Ge", "Ge", "Ge", "Sn", "Si", "Ge", "Si", "Ge", "Ge", "Si", "Ge", "Ge", "Si", "Si", "Ge", "Si", "Ge", "Ge", "Si", "Si", "Si", "Ge"], "positions_A": [[-0.021, 0.031, 0.673], [2.046, 0.0, 2.036], [2.115, 2.035, 3.415], [-0.013, 1.969, 4.874], [0.0, -0.083, 6.366], [1.988, -0.009, 7.72], [1.993, 1.909, 9.174], [-0.018, 2.021, 10.446], [0.002, 3.963, 0.699], [1.989, 3.997, 2.035], [2.0, 5.961, 3.455], [-0.02, 6.03, 4.878], [-0.124, 4.084, 6.322], [2.044, 3.991, 7.705], [2.013, 6.071, 9.147], [-0.021, 5.966, 10.444], [4.014, 0.015, 0.647], [5.944, -0.001, 2.032], [5.888, 2.015, 3.38], [4.025, 2.025, 4.86], [4.001, 0.029, 6.259], [6.004, -0.009, 7.717], [5.989, 2.022, 9.079], [4.008, 1.966, 10.443], [3.993, 3.987, 0.673], [6.003, 3.997, 2.028], [5.994, 5.981, 3.422], [4.019, 5.964, 4.868], [4.113, 3.964, 6.213], [5.939, 3.997, 7.711], [5.966, 5.963, 9.053], [4.01, 6.03, 10.445]]}}, "superlattice_before_relaxing": {"cell_A": [[7.99, 0.0, 0.0], [0.0, 7.99, 0.0], [0.0, 0.0, 33.235]], "symbols": ["Ge", "Ge", "Ge", "Si", "Si", "Ge", "Ge", "Ge", "Ge", "Ge", "Si", "Ge", "Si", "Si", "Si", "Ge", "Ge", "Ge", "Ge", "Ge", "Si", "Si", "Ge", "Ge", "Ge", "Si", "Si", "Ge", "Ge", "Ge", "Si", "Ge", "Ge", "Ge", "Ge", "Si", "Ge", "Ge", "Si", "Ge", "Ge", "Ge", "Ge", "Ge", "Ge", "Si", "Si", "Ge", "Ge", "Ge", "Ge", "Sn", "Si", "Ge", "Si", "Si", "Si", "Si", "Ge", "Ge", "Ge", "Sn", "Si", "Ge", "Si", "Ge", "Ge", "Si", "Ge", "Ge", "Si", "Si", "Ge", "Si", "Ge", "Ge", "Si", "Si", "Si", "Ge", "Ge", "Ge", "Ge", "Sn", "Si", "Si", "Ge", "Ge", "Si", "Ge", "Ge", "Si", "Ge", "Si", "Ge", "Ge"], "positions_A": [[0.004, 7.973, 0.681], [1.989, 7.961, 2.094], [1.968, 1.989, 3.489], [7.987, 2.0, 4.881], [7.962, 0.01, 6.192], [1.994, 7.964, 7.542], [1.993, 2.025, 8.922], [7.985, 1.999, 10.332], [7.959, 4.015, 0.706], [1.994, 4.023, 2.1], [1.993, 5.999, 3.468], [7.987, 5.989, 4.826], [0.025, 3.984, 6.198], [1.967, 4.021, 7.563], [1.989, 5.968, 8.911], [7.986, 5.992, 10.27], [3.991, 7.977, 0.687], [6.001, 7.962, 2.093], [6.024, 2.025, 3.468], [4.0, 1.974, 4.861], [4.024, 7.974, 6.212], [5.997, 7.963, 7.54], [5.996, 1.967, 8.914], [3.999, 2.003, 10.327], [4.026, 4.01, 0.712], [5.997, 4.023, 2.1], [5.998, 5.968, 3.447], [4.0, 6.016, 4.803], [3.968, 4.011, 6.219], [6.023, 4.021, 7.562], [6.0, 6.02, 8.905], [3.999, 5.988, 10.265], [0.004, 7.973, 11.699], [1.989, 7.961, 13.112], [1.968, 1.989, 14.507], [7.987, 2.0, 15.899], [7.959, 4.015, 11.724], [1.994, 4.023, 13.119], [1.993, 5.999, 14.486], [7.987, 5.989, 15.844], [3.991, 7.977, 11.705], [6.001, 7.962, 13.111], [6.024, 2.025, 14.486], [4.0, 1.974, 15.879], [4.026, 4.01, 11.73], [5.997, 4.023, 13.118], [5.998, 5.968, 14.465], [4.0, 6.016, 15.821], [7.969, 0.031, 17.2], [2.046, 0.0, 18.563], [2.115, 2.035, 19.942], [7.977, 1.969, 21.401], [0.0, 7.907, 22.893], [1.988, 7.981, 24.247], [1.993, 1.909, 25.701], [7.972, 2.021, 26.973], [0.002, 3.963, 17.226], [1.989, 3.997, 18.562], [2.0, 5.961, 19.982], [7.97, 6.03, 21.405], [7.866, 4.084, 22.849], [2.044, 3.991, 24.232], [2.013, 6.071, 25.674], [7.969, 5.966, 26.971], [4.014, 0.015, 17.174], [5.944, 7.989, 18.559], [5.888, 2.015, 19.907], [4.025, 2.025, 21.387], [4.001, 0.029, 22.786], [6.004, 7.982, 24.244], [5.989, 2.022, 25.606], [4.008, 1.966, 26.97], [3.993, 3.987, 17.2], [6.003, 3.997, 18.555], [5.994, 5.981, 19.949], [4.019, 5.964, 21.395], [4.113, 3.964, 22.74], [5.939, 3.997, 24.238], [5.966, 5.963, 25.58], [4.01, 6.03, 26.972], [7.969, 0.031, 28.339], [2.046, 0.0, 29.701], [2.115, 2.035, 31.081], [7.977, 1.969, 32.54], [0.002, 3.963, 28.365], [1.989, 3.997, 29.701], [2.0, 5.961, 31.12], [7.97, 6.03, 32.544], [4.014, 0.015, 28.313], [5.944, 7.989, 29.698], [5.888, 2.015, 31.046], [4.025, 2.025, 32.525], [3.993, 3.987, 28.338], [6.003, 3.997, 29.694], [5.994, 5.981, 31.088], [4.019, 5.964, 32.534]]}, "superlattice_after_relaxing": {"cell_A": [[7.99, 0.0, 0.0], [0.0, 7.99, 0.0], [0.0, 0.0, 33.235]], "symbols": ["Ge", "Ge", "Ge", "Si", "Si", "Ge", "Ge", "Ge", "Ge", "Ge", "Si", "Ge", "Si", "Si", "Si", "Ge", "Ge", "Ge", "Ge", "Ge", "Si", "Si", "Ge", "Ge", "Ge", "Si", "Si", "Ge", "Ge", "Ge", "Si", "Ge", "Ge", "Ge", "Ge", "Si", "Ge", "Ge", "Si", "Ge", "Ge", "Ge", "Ge", "Ge", "Ge", "Si", "Si", "Ge", "Ge", "Ge", "Ge", "Sn", "Si", "Ge", "Si", "Si", "Si", "Si", "Ge", "Ge", "Ge", "Sn", "Si", "Ge", "Si", "Ge", "Ge", "Si", "Ge", "Ge", "Si", "Si", "Ge", "Si", "Ge", "Ge", "Si", "Si", "Si", "Ge", "Ge", "Ge", "Ge", "Sn", "Si", "Si", "Ge", "Ge", "Si", "Ge", "Ge", "Si", "Ge", "Si", "Ge", "Ge"], "positions_A": [[-0.003, 7.886, 0.735], [2.014, 7.951, 2.093], [1.966, 1.98, 3.499], [7.985, 1.998, 4.886], [7.96, 0.009, 6.191], [1.988, 7.968, 7.545], [1.988, 2.027, 8.924], [7.984, 2.0, 10.334], [7.968, 4.093, 0.799], [2.017, 4.032, 2.144], [2.025, 6.009, 3.494], [7.985, 5.995, 4.814], [0.024, 3.989, 6.194], [1.961, 4.023, 7.568], [1.987, 5.972, 8.911], [7.985, 6.0, 10.268], [3.997, 8.013, 0.634], [5.975, 7.954, 2.103], [6.024, 2.024, 3.474], [4.0, 1.972, 4.869], [4.024, 7.984, 6.233], [6.001, 7.967, 7.544], [6.0, 1.966, 8.916], [4.0, 2.002, 10.324], [4.015, 3.971, 0.704], [5.974, 4.033, 2.122], [5.963, 5.97, 3.469], [3.999, 6.022, 4.851], [3.967, 4.005, 6.237], [6.027, 4.022, 7.568], [6.002, 6.027, 8.903], [4.0, 5.998, 10.259], [0.007, 7.978, 11.704], [1.986, 7.967, 13.127], [1.973, 2.021, 14.496], [7.994, 2.045, 15.878], [7.954, 4.018, 11.712], [1.996, 4.029, 13.084], [1.988, 5.98, 14.47], [7.995, 5.952, 15.845], [3.99, 7.979, 11.714], [6.007, 7.966, 13.116], [6.022, 2.037, 14.483], [3.997, 1.999, 15.878], [4.033, 4.016, 11.712], [5.997, 4.028, 13.107], [6.007, 5.965, 14.459], [3.996, 6.003, 15.786], [8.005, 0.028, 17.199], [2.055, -0.015, 18.586], [2.126, 2.033, 19.946], [7.976, 1.961, 21.39], [0.001, 7.913, 22.899], [1.988, 7.982, 24.247], [1.993, 1.903, 25.7], [7.968, 2.016, 26.962], [0.006, 3.976, 17.263], [1.99, 4.011, 18.594], [1.997, 5.962, 20.016], [7.969, 6.034, 21.428], [7.864, 4.074, 22.847], [2.045, 3.985, 24.23], [2.012, 6.071, 25.669], [7.965, 5.963, 26.963], [3.99, -0.03, 17.164], [5.947, 7.973, 18.529], [5.885, 2.0, 19.892], [4.033, 2.02, 21.388], [4.003, 0.03, 22.792], [6.007, 7.982, 24.243], [5.989, 2.018, 25.599], [4.012, 1.956, 26.959], [3.998, 4.039, 17.252], [6.01, 4.012, 18.586], [6.003, 5.993, 19.966], [4.025, 5.967, 21.408], [4.118, 3.959, 22.74], [5.939, 3.992, 24.236], [5.967, 5.961, 25.57], [4.014, 6.032, 26.962], [7.956, 0.03, 28.331], [2.039, -0.002, 29.671], [2.108, 2.032, 31.046], [7.991, 2.013, 32.528], [-0.003, 3.957, 28.347], [1.993, 3.988, 29.663], [2.0, 5.952, 31.067], [7.988, 5.969, 32.493], [4.023, 0.014, 28.313], [5.945, 7.988, 29.722], [5.88, 2.04, 31.058], [3.994, 2.024, 32.51], [3.992, 3.979, 28.307], [5.992, 3.987, 29.664], [5.985, 5.944, 31.078], [3.993, 5.965, 32.5]]}, "run_times": ["r²SCAN+rVV10 relaxation of a strained layer in VASP, 2 runs (32 atoms): 1,445 to 1,752 s each on 16 vCPUs (AMD EPYC, Intel Xeon).", "r²SCAN and HSE06 levels of a strained layer in VASP, 2 runs (32 atoms): 2,240 to 2,561 s each on 16 vCPUs (AMD EPYC).", "r²SCAN levels of a strained layer, without and with spin–orbit coupling, in VASP, 2 runs (32 atoms): 534 to 779 s each on 16 vCPUs (AMD EPYC).", "r²SCAN relaxation of the superlattice in VASP (96 atoms): 1,166 s on 60 vCPUs (AMD EPYC)."]}